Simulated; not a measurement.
{"formula": "SrIn2As2", "space_group": "P6_3/mmc", "property": "the elastic constants, and the bulk, shear and Young's moduli", "method": {"name": "small strains, starting from the crystal as relaxed in r²SCAN+D4", "program": "our DFT code", "run_in": "r²SCAN+D4", "as_run": ["Our DFT code strained the relaxed crystal, in r²SCAN+D4."], "in_general": "The cell is strained slightly along each independent direction, its atoms are relaxed, and the elastic constants are read from the stresses, in the ground state's own method and magnetic order. The moduli are Hill's means for a dense polycrystal at 0 K. They say how a perfect crystal gives at first, and nothing of when it yields or breaks. Our DFT code, VASP or ABINIT gives the forces and stresses, and our own scripts fit the constants to them. Outside our DFT code they also relax the atoms, and they correct VASP's stress for its cutoff."}, "notes": ["Our DFT code strained the relaxed crystal, in r²SCAN+D4."], "caution": "Some of these results are doubtful; see the notes after them.", "values": {"bulk_modulus_in_GPa": 52, "shear_modulus_in_GPa": 33, "Young's_modulus_in_GPa": 82}, "structure": {"cell": {"a": 4.236, "c": 18.154}, "sites": [["Sr", "2a", 0, 0, 0], ["In", "4f", "1/3", "2/3", 0.1733], ["As", "4f", "1/3", "2/3", 0.6088]], "relaxed_in": "r²SCAN+D4", "starting_structure": "a calculated one from the Materials Project"}, "notes_on_the_results": {"notes": ["Elastic constants in GPa (atoms relaxed under strains of about 2%, x along a and y in the plane of a and b): C₁₁ = 98.2, C₁₂ = 28.2, C₁₃ = 28.9, C₃₃ = 97.1, C₄₄ = 31.2.", "A polycrystal, by Hill's mean: bulk modulus 51.7 GPa, shear modulus 33.3 GPa, Young's modulus 82.1 GPa, Poisson's ratio 0.24.", "A strain moves atoms by up to 0.07 Å, so a constant may depend on the strain's size.", "A scan of these strained cells with the program dftd4 found no sharp step in D4."]}, "run_times": {"this_calculation": ["Our DFT code, r²SCAN+D4 relaxation in a fixed cell for the elastic constants, 5 runs (10 atoms, 1,024 k-points): from 65 s (3 steps) to 2.5 min (5 steps) on 16 vCPUs, summing to 8.2 min.", "Our DFT code, r²SCAN+D4 single point for the elastic constants (10 atoms, 1,024 k-points): 24 s on 16 vCPUs (Intel Xeon).", "dftd4, D4 dispersion coefficients under strain (10 atoms): 1 s on 4 vCPUs (AMD EPYC).", "Together these used 2.3 vCPU-hours."]}}